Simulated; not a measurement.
{"material": "Na(110) on SrF₂(111) (fluorite structure)", "family": "metal films on oxides and halides", "design": {"metal": "Na(110)", "substrate": "SrF2(111)"}, "interface": "Na(110) on SrF₂(111) (fluorite structure)", "metal_structure": "bcc", "model": "A clean film on a clean face, at 0 K. It is strained to a common cell with at least six of its atoms to a layer, and never to a smaller one or a multiple of that, even where the two lattices match, so it usually meets the face at many different sites. The work of adhesion is the work to part them, or twice the metal's surface energy if that is less. The contact angle follows from it by the Young–Dupré equation.", "method": "r²SCAN+rVV10 with PAW at 450 eV, in the DFT code. The learned potential PET-MAD searched for the face's reconstruction and the film's placing, and DFT relaxed the lowest that it found, with the ceramic's lower half held and the film's outer layers rigid. There is no dipole correction. Each material's crystal and surface energy, and an insulator's band edges, were calculated once beforehand, and aren't among this design's timed runs.", "check_against_measurements": {"summary": "The work of adhesion was compared with published wetting, mostly read at second hand (Harding 1970, Ogino 1973, Li 1992, Gladkikh 2015, and others). Nearly all is of liquid drops, whose works were divided by 0.78, the median ratio of the liquids' measured tensions to the calculated surface energies. On 46 pairs, changes were 0.73 J/m² off, against 0.84 for predicting none, but changes of substrate alone were no better than predicting none, and Fe, Co and Ni on silica came out about 1 J/m² too low. So the least change is supported only for a change of metal. A single contact angle, fitted to all pairs, does better, at 0.60. Pairs that reacted in the laboratory were left out, though some are allowed here, such as Ti on MgO. The angle was not scored, and the height and the barrier are unchecked. Three pairs that were found later, on Y₂O₃ and BaTiO₃, were missed by 0.4 to 0.6 J/m², and leave those figures nearly as they are. Only 16 of the listed crystals were compared, so the rest are unchecked, as are films of Sb, Bi and compounds.", "properties": {"work of adhesion": {"bar": "missed, with an error in a change of 0.73 J/m² where at most 0.45 was allowed, and 73% of signs right where 80% were needed", "least_change_taken_as_resolved": "0.8 J/m²"}}, "failed": {"a work of adhesion's change between two substrates": "an error in a change of 0.68 J/m², against a bar of 0.45 and 0.60 for predicting no change"}}, "caution": "Some of these results are doubtful; see the notes after them.", "work_of_adhesion_J_per_m2": 0.27, "work_to_part_J_per_m2": 0.27, "work_to_part_before_sides_relax_J_per_m2": 0.36, "work_to_part_by_PET_MAD_J_per_m2": 0.34, "contact_angle_degrees": 88, "metal_surface_energy_J_per_m2": 0.26, "ceramic_surface_energy_mean_of_both_faces_J_per_m2": 0.53, "first_layer_above_highest_ceramic_atom_angstrom": 2.49, "first_layer_to_nearest_ceramic_atom": {"Na–F": {"least_angstrom": 2.35, "mean_angstrom": 2.67}, "Na–Sr": {"least_angstrom": 3.74, "mean_angstrom": 3.87}}, "in_the_top_angstrom_of_a_cell_of_the_bare_face": "1 F and 1 Sr", "area_angstrom2": 71.9, "film_principal_strains": [-0.0119, -0.0318], "angle_as_laid_between_film_shortest_in_plane_bond_and_face_shortest_repeat_degrees": 19.1, "k_mesh": [4, 3, 1], "electron_barrier_with_HSE06_edges_eV": 1.64, "ceramic_HSE06_gap_on_its_mesh_eV": 9.11, "barrier_range_over_the_middle_atoms_eV": 0.23, "barrier_definition": "The bulk's HSE06 conduction edge, lined up on the electrostatic potential at the slab's middle atoms, less the slab's r²SCAN+rVV10 Fermi level. The range is the span of those atoms' line-ups. That span is between single sites of a thin, relaxed slab, and isn't the mean's error. In 173 test designs the innermost atoms alone moved the mean by at most about 0.25 eV.", "bulk_HSE06_and_r2SCAN_edges_seconds_on_16_CPUs": 8, "structure_relaxed_by_PET_MAD": {"cell_angstrom": [[6.113, 3.529, 0.0], [-8.151, 7.059, 0.0], [0.0, 0.0, 30.938]], "elements": ["F", "F", "F", "F", "F", "Sr", "Sr", "Sr", "Sr", "Sr", "F", "F", "F", "F", "F", "F", "F", "F", "F", "F", "Sr", "Sr", "Sr", "Sr", "Sr", "F", "F", "F", "F", "F", "F", "F", "F", "F", "F", "Sr", "Sr", "Sr", "Sr", "Sr", "F", "F", "F", "F", "F", "Na", "Na", "Na", "Na", "Na", "Na", "Na", "Na", "Na", "Na", "Na", "Na", "Na", "Na", "Na", "Na", "Na", "Na", "Na", "Na", "Na", "Na", "Na", "Na"], "positions_angstrom": [[-6.106, 5.882, 5.5], [2.044, 5.882, 5.5], [-2.031, 5.882, 5.5], [-4.069, 9.411, 5.5], [0.007, 2.352, 5.5], [-2.033, 8.235, 6.324], [0.004, 4.706, 6.324], [-4.071, 4.706, 6.324], [-6.109, 8.235, 6.324], [4.08, 4.706, 6.324], [-4.07, 7.059, 7.172], [-2.032, 3.53, 7.172], [0.005, 7.059, 7.172], [-8.145, 7.059, 7.172], [2.043, 3.53, 7.172], [-2.036, 8.234, 8.812], [0.002, 4.705, 8.812], [-4.074, 4.705, 8.812], [-6.111, 8.234, 8.812], [4.077, 4.705, 8.812], [-4.075, 7.059, 9.662], [-2.038, 3.529, 9.662], [0.0, 7.059, 9.662], [0.0, 0.0, 9.662], [2.038, 3.529, 9.662], [-6.105, 5.879, 10.58], [2.037, 5.887, 10.578], [-2.038, 5.881, 10.612], [-4.073, 9.405, 10.578], [-0.004, 2.355, 10.575], [-4.059, 7.052, 12.271], [-2.042, 3.541, 12.265], [-0.022, 7.047, 12.271], [-2.036, 10.59, 12.232], [2.04, 3.526, 12.23], [-6.114, 5.886, 12.996], [2.035, 5.876, 12.992], [-2.042, 5.879, 13.066], [-4.076, 9.422, 12.994], [0.004, 2.344, 12.99], [-2.046, 8.319, 14.068], [0.043, 4.651, 14.044], [-4.15, 4.656, 14.072], [-6.097, 8.236, 14.019], [4.079, 4.718, 14.022], [-2.146, 9.049, 16.277], [1.224, 7.713, 16.241], [-4.111, 12.02, 16.285], [0.26, 11.706, 16.276], [3.804, 9.446, 17.148], [-1.613, 14.786, 16.273], [-1.872, 11.931, 19.29], [0.873, 9.634, 19.377], [3.619, 7.118, 19.512], [-4.976, 10.189, 19.297], [-2.204, 8.002, 19.714], [0.528, 5.582, 19.492], [-2.054, 9.924, 22.462], [0.663, 7.572, 22.462], [-4.771, 12.277, 22.462], [1.002, 11.689, 22.462], [3.719, 9.336, 22.462], [-1.715, 14.042, 22.462], [-1.884, 11.983, 25.438], [0.832, 9.63, 25.438], [3.549, 7.277, 25.438], [-4.941, 10.218, 25.438], [-2.224, 7.866, 25.438], [0.493, 5.513, 25.438]]}, "structure_relaxed_by_DFT": {"cell_angstrom": [[6.113, 3.529, 0.0], [-8.151, 7.059, 0.0], [0.0, 0.0, 30.938]], "elements": ["F", "F", "F", "F", "F", "Sr", "Sr", "Sr", "Sr", "Sr", "F", "F", "F", "F", "F", "F", "F", "F", "F", "F", "Sr", "Sr", "Sr", "Sr", "Sr", "F", "F", "F", "F", "F", "F", "F", "F", "F", "F", "Sr", "Sr", "Sr", "Sr", "Sr", "F", "F", "F", "F", "F", "Na", "Na", "Na", "Na", "Na", "Na", "Na", "Na", "Na", "Na", "Na", "Na", "Na", "Na", "Na", "Na", "Na", "Na", "Na", "Na", "Na", "Na", "Na", "Na"], "positions_angstrom": [[-6.106, 5.882, 5.5], [2.044, 5.882, 5.5], [-2.031, 5.882, 5.5], [-4.069, 9.411, 5.5], [0.007, 2.352, 5.5], [-2.033, 8.235, 6.324], [0.004, 4.706, 6.324], [-4.071, 4.706, 6.324], [-6.109, 8.235, 6.324], [4.08, 4.706, 6.324], [-4.07, 7.059, 7.172], [-2.032, 3.53, 7.172], [0.005, 7.059, 7.172], [-8.145, 7.059, 7.172], [2.043, 3.53, 7.172], [-2.036, 8.234, 8.812], [0.002, 4.705, 8.812], [-4.074, 4.705, 8.812], [-6.111, 8.234, 8.812], [4.077, 4.705, 8.812], [-4.075, 7.059, 9.662], [-2.038, 3.529, 9.662], [0.0, 7.059, 9.662], [0.0, 0.0, 9.662], [2.038, 3.529, 9.662], [-6.11, 5.881, 10.507], [2.037, 5.882, 10.504], [-2.041, 5.879, 10.538], [-4.076, 9.41, 10.508], [-0.002, 2.35, 10.508], [-4.061, 7.052, 12.16], [-2.041, 3.537, 12.159], [-0.029, 7.041, 12.157], [-2.038, 10.589, 12.134], [2.037, 3.519, 12.134], [-6.112, 5.878, 12.972], [2.029, 5.871, 12.966], [-2.049, 5.876, 13.073], [-4.081, 9.419, 12.977], [0.002, 2.333, 12.977], [-2.049, 8.308, 13.863], [0.036, 4.651, 13.854], [-4.14, 4.656, 13.852], [-6.088, 8.223, 13.834], [4.068, 4.724, 13.832], [-2.097, 8.977, 16.178], [1.394, 7.783, 16.164], [-4.125, 12.005, 16.181], [0.291, 11.689, 16.171], [3.911, 9.497, 17.232], [-1.665, 14.83, 16.167], [-1.876, 11.913, 19.184], [0.889, 9.612, 19.295], [3.625, 7.076, 19.476], [-5.011, 10.196, 19.216], [-2.239, 8.08, 19.71], [0.514, 5.614, 19.442], [-2.052, 9.934, 22.431], [0.665, 7.581, 22.431], [-4.769, 12.286, 22.431], [1.004, 11.698, 22.431], [3.721, 9.345, 22.431], [-1.712, 14.051, 22.431], [-1.882, 11.992, 25.407], [0.835, 9.639, 25.407], [3.552, 7.286, 25.407], [-4.939, 10.228, 25.407], [-2.222, 7.875, 25.407], [0.495, 5.522, 25.407]]}, "notes_on_the_results": {"warnings": ["The first layer's atoms have moved sideways against one another by 0.7 Å in rms, so that layer has turned or rearranged under the rest of the film, and the results are for that structure. In PET-MAD this placing takes 0.34 J/m² to part, against a median of 0.34 for all 16."]}, "run_times": ["search of a film's placings with PET-MAD (69 atoms): 67 s on 16 vCPUs (AMD EPYC).", "r²SCAN+rVV10 relaxation of a slab, 5 runs (24 to 69 atoms): 19 to 229 s each on 16 vCPUs (AMD EPYC, Intel Xeon).", "r²SCAN+rVV10 levels of a slab (69 atoms): 35 s on 16 vCPUs (AMD EPYC)."]}